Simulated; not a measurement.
{"formula": "V2Cr2Al", "space_group": "R-3m", "property": "magnetocrystalline anisotropy and orbital moments", "method": {"name": "r²SCAN with spin–orbit coupling, in the projected form, by second variation, summed by tetrahedra", "program": "dft", "known_error": "On 20 ferromagnetic metals in our tests, given their measured structures and orders, it had the measured easy direction for 16 and the anisotropy constant within a factor of two for 10, but another order can reverse its sign. r²SCAN has no unique form for spins that can tilt. On 60 random magnets with small cells, in the DFT code but with smearing, older PAW data and coarser k-meshes, the spin–orbit part in its multicollinear form, which we trust less, differed from the projected form's by a median of 21%, and had the other sign for 6. In the projected form, second variation came within 10% of self-consistent runs for 56 of the 58 of those that had both."}, "notes": ["In the calculated order, spins are opposed in all of the Cr–Cr pairs at 2.40 Å and in all of the Cr–V pairs at 2.53 Å. The real crystal's pattern can be another.", "The anisotropy is for 0 K, and includes the dipolar energy. We haven't tested the orbital moments against measurements.", "The remaining notes are on the crystal's structure and ground state.", "r²SCAN puts the magnetic metals Cr, Fe and Co too low in energy beside many of their compounds, so one that has been made can seem unstable, most of all where that element is among its competing phases.", "r²SCAN can give a metal moments that are too large, or that the real one lacks, and can choose the wrong order."], "structure": {"cell": {"a": 4.239, "c": 13}, "sites": [["V", "6c", 0, 0, 0.2092], ["Cr", "6c", 0, 0, 0.4076], ["Al", "3a", 0, 0, 0]], "relaxed_in": "r²SCAN", "starting_structure": "a calculated one from the Alexandria database"}, "values": {"anisotropy_constant_MJ_per_m3": -0.75, "anisotropy_energy_meV_per_magnetic_atom": -0.079, "easy_plane_at_right_angles_to": "c", "direction_is_clear_of_the_k_point_error": true, "orbital_moments_μB": {"spins along c": {"V": -0.016, "Cr": -0.007}, "spins along a": {"V": -0.023, "Cr": -0.013}}}, "ground_state": {"method": "r²SCAN", "program": "dft", "energy_above_hull_meV_per_atom": 82, "magnetic_order": "antiferromagnetic"}, "notes_on_the_results": {"notes": ["Spin–orbit coupling is added to the collinear state by second variation. In r²SCAN the spin moments within atomic spheres are V ±1.38, Cr ±2.07, Al ±0.04 μB. The magnetic atoms are taken to be those of V and Cr.", "The spins lie in the plane at right angles to c. Along c they cost 0.079 meV per magnetic atom more, so K = −0.75 MJ/m³, to within about 0.02 from the k-points and how they are summed.", "In meV per magnetic atom, the energy along a less that along c is made of −0.063 from spin–orbit coupling in second variation with smearing, −0.005 from removing the smearing and −0.011 from the dipolar fields between the atoms (without a sample's shape). Half the change in each element's spin–orbit energy is V −0.012, Cr −0.050, Al −0.001. That splits what two elements cause together equally between them, and would add up to the first part if second order were exact.", "Orbital moments are means over a site's atoms, projected on orthogonalised (Löwdin) atomic orbitals, in second variation, and positive where parallel to the atom's spin.", "The dipolar part is summed over the spin density of the run without spin–orbit coupling. It leaves out each atom's field on itself, taking an atom to be all the points that lie nearest to it. With touching spheres as the atoms, it would be −0.012 meV per magnetic atom, in place of −0.011.", "In its projected form, r²SCAN sees the spin density only along the direction that is being tested, so a tilt of the spins away from that direction has no exchange field.", "The finest k-mesh has 3,136 points. The directions' energies are summed on it by tetrahedra, which have no smearing but converge more slowly with the k-mesh. The density, the spin and orbital moments and the elements' shares have a Gaussian smearing of 0.1 eV. The PAW data and the cutoff, of 528 eV, are the defaults of the DFT code."]}, "run_times": {"this_property": ["r²SCAN single point (10 atoms, 392 k-points, spin-polarised): 25 s on 4 vCPUs (Intel Xeon).", "NumPy and SciPy, dipolar sum over the spin density: 5 s on 4 vCPUs (Intel Xeon).", "r²SCAN single point with force-theorem magnetic anisotropy, continued from the converged state, 2 runs (10 atoms, 392 k-points, spin-polarised): 82 s and 4.7 min (3,136-point k-mesh for the non-self-consistent bands) on 4 vCPUs (Intel Xeon).", "Together these used 26 vCPU-minutes."]}}